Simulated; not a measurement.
{"formula": "Re2Al", "space_group": "I4/mmm", "property": "relaxed structure and ground state", "method": {"name": "rVV10", "program": "VASP 6.6.1", "in_general": "The crystal is relaxed with density functional theory in VASP, a plane-wave PAW code, using rVV10, a nonlocal van der Waals functional, with spin. DFT starts from a learned potential's guess (PET-MAD or PET-OMat) where that lies near the starting structure, and from the starting structure too where the guess goes far. A few collinear magnetic orders are tried wherever a moment survives, and the relaxation keeps the starting symmetry unless such an order lowers it. All this is at 0 K, for perfectly ordered crystals, without zero-point energy, spin–orbit coupling or a Hubbard U. VASP gives the energies, forces and stresses, and our own optimiser moves the atoms and the cell, with the stress corrected for the finite cutoff."}, "values": {"volume_Å3_per_atom": 14.75, "density_g_per_cm3": 14.99, "formation_energy_eV_per_atom": -0.232, "band_gap_eV": 0.0, "magnetic_order": "none"}, "structure": {"cell": {"a": 3.022, "c": 9.689}, "sites": [["Re", "4e", 0, 0, 0.3318], ["Al", "2a", 0, 0, 0]], "relaxed_in": "rVV10", "starting_structure": "a calculated one from the Materials Project", "before_relaxation": {"space_group": "I4/mmm", "cell": {"a": 2.994, "c": 9.54}, "sites": [["Re", "4e", 0, 0, 0.331], ["Al", "2a", 0, 0, 0]]}}, "notes_on_the_results": {"notes": ["Relaxed Re₂Al: space group I4/mmm, 3 atoms in the primitive cell, 14.75 Å³ per atom, 14.99 g/cm³", "Neighbours: Re has 9 Re (4 at 2.66, 4 at 3.02 and 1 at 3.26 Å) and 4 Al at 2.69 Å [1 more Al at 3.22 Å]. Al has 8 Re at 2.69 Å and 4 Al at 3.02 Å.", "Formation energy: −0.232 eV per atom, from hcp Re (space group P6_3/mmc) and fcc Al (space group Fm-3m).", "Magnetism: no moments. No lower state came from starting with parallel spins.", "Band gap (rVV10): none, so it is a metal. The density of states at the Fermi level, averaged over about 0.1 eV, is 0.49 per eV per atom."]}, "run_times": {"this_calculation": ["VASP, rVV10 single point, 3 runs (3 atoms, light settings): from 13 s (512 k-points) to 33 s (512 k-points, spin-polarised) on 16 vCPUs, summing to 73 s.", "The learned potential PET-OMat, finite-difference Hessian to precondition DFT's relaxation, 2 runs (3 atoms): 7 to 8 s each on 4 vCPUs (Intel Xeon).", "VASP, rVV10 relaxation, 2 runs (3 atoms): 89 s (400 k-points, 5 steps) and 2.9 min (2,700 k-points, 4 steps) on 16 vCPUs (Intel Xeon).", "VASP, rVV10 single point with band energies (3 atoms, 972 k-points, bands at 210 k-points): 33 s on 16 vCPUs (Intel Xeon).", "Together these used 99 vCPU-minutes."]}}